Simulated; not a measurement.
{"formula": "PbSe", "space_group": "Fm-3m", "property": "band gap", "method": {"name": "HSE06, without phonons or spin–orbit coupling, but for the values that name the coupling", "program": "dft", "known_error": "In our tests on 56 compounds of Tl, Pb or Bi, HSE06 without spin–orbit coupling missed the measured gap by 0.5 eV on average, and was usually too wide."}, "notes": ["The change that spin–orbit coupling makes to the gap is from HSE06 made self-consistent with it.", "The gap with the coupling is the one to compare with measurement.", "In our tests on 16 gaps under 4 eV, HSE06 with the coupling was 0.2 eV narrower than measured on average, and it can be 1 eV narrower in an ionic crystal."], "caution": "Some of these results are doubtful; see the notes after them.", "structure": {"cell": {"a": 6.14}, "sites": [["Pb", "4a", 0, 0, 0], ["Se", "4b", 0.5, 0.5, 0.5]], "relaxed_in": "r²SCAN+rVV10", "starting_structure": "a measured one from the Crystallography Open Database"}, "values": {"band_gap_eV": 0.72, "gap_type": "direct", "valence_top_at": "L", "conduction_bottom_at": "L", "least_direct_gap_eV": 0.72, "band_gap_with_spin_orbit_eV": 0.15, "least_direct_gap_with_spin_orbit_eV": 0.15}, "measured": ["The measured band gap is 0.145 eV, at 4.2 K, by magneto-optical Landau-level spectroscopy, on a film, taken here to be of the form with space group Fm-3m (Krizman et al., arXiv:1810.10490, 2018).", "A measured gap includes the effects of vibrations and of spin–orbit coupling, which usually narrow it, and an optical one is lower again by the exciton's binding. Where the gap is indirect, a value that isn't said to be direct or indirect may be the lowest direct gap.", "Measured: band gap 0.27 eV (halite).", "Measured: band gap 0.27 eV (cubic, 300 K).", "Measured: band gap 0.27 eV (powder, diffuse reflectance).", "Measured: smallest direct gap 0.29 eV (rocksalt, 300 K).", "Measured: smallest direct gap 0.29 eV (rocksalt, 300 K, direct)."], "ground_state": {"method": "r²SCAN+rVV10", "program": "dft", "energy_above_hull_meV_per_atom": 0, "band_gap_eV": 0.57, "band_gap_with_spin_orbit_eV": 0.0, "magnetic_order": "none"}, "notes_on_the_results": {"notes": ["In so narrow a gap the coupling may have inverted the bands, which this calculation doesn't check.", "The remaining notes are on the crystal's structure and ground state.", "An estimate puts this formula's other structure higher. It rests on a stored DFT result in the DFT code's r²SCAN+rVV10."]}, "run_times": {"this_property": ["HSE06 single point (2 atoms, 6×6×6 k-mesh): 4 s on 16 vCPUs (Intel Xeon).", "HSE06+SOC single point (2 atoms, 6×6×6 k-mesh): 26 s on 16 vCPUs (Intel Xeon).", "HSE06+SOC single point with band energies, 3 runs (2 atoms, 6×6×6 k-mesh, bands at 3 k-points): 39 s to 2.1 min each on 16 vCPUs (Intel Xeon), summing to 4.8 min.", "Together these used 85 vCPU-minutes."]}}